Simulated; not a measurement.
{"property": "capture of carriers at a defect's level", "host": "monoclinic HfO₂", "formula": "HfO2", "space_group": "P2_1/c", "defect": "Al on a site of Hf next to Nb on a site of Hf", "symbol": "Al_Hf–Nb_Hf", "level": "(+1/0)", "series": ["Capture at the levels of Al_Hf–Nb_Hf in monoclinic HfO₂", "Capture at the (+1/0) level of Al_Hf in monoclinic HfO₂, alone and with a neighbouring defect", "Capture at the (+1/0) level of Nb_Hf in monoclinic HfO₂, alone and with a neighbouring defect"], "method": "Every value is calculated by DFT, and not measured, in our plane-wave PAW DFT code. Each is under its method's name: the screened hybrid HSE06; DD-r²SCAN, which is r²SCAN with a share of 1/ε∞ = 0.22 of unscreened exact exchange; the middle-range hybrid HISS; or plain r²SCAN, whose gap is too narrow. The cell has 144 sites, on r²SCAN's lattice, with one mean-value k-point and smooth cutoffs centred on 510 eV (HSE06 and HISS) and 540 eV (DD-r²SCAN and r²SCAN). Each charge's start came from a search of many sites, shapes and spins in r²SCAN and HSE06, on an earlier build. HSE06 relaxed those starts. To find two states that a downhill path joins, one charge's structure is then given the other charge and relaxed. Each method relaxed both states at those spins, and followed each along the line through the minima, with closed shells kept unpolarised. Lower electronic states were searched for at both minima's structures, and not at the other points. The points take a looser SCF tolerance than the default, which moved a test's energy by under 0.2 meV. Where the carrier leaves its orbital on the defect, the difference of the two curves is extended as a straight line. Levels have Kumagai and Oba's correction (Phys. Rev. B 89, 195205), and count from that method's own band edges. The ions beyond the cell are added, as a second vibration that a point charge displaces, to the relaxation energies, Huang–Rhys factors, light, barriers and cross-sections. Cross-sections follow Alkauskas, Yan and Van de Walle (Phys. Rev. B 90, 075202), on each method's anharmonic curves. All take HSE06's electron–phonon coupling with the bands within 26 meV of the edge, uncorrected for the cell's charge, and a point charge's Sommerfeld factor at HSE06's harmonic mean mass. That analysis is by our own code. There is no spin–orbit coupling, dispersion term, vibrational entropy or narrowing of the gap by vibrations.", "lab_check": {"result": "This kind missed most of the marks that were set before it was compared with measurements. Only its levels passed. The figures are HSE06's, mostly for Si, Ge and GaN, and no gate oxide or silicon nitride was checked.", "levels": "Passed in HSE06 and DD-r²SCAN, and missed in the other two. 55 of 57 were found, and missed by 0.13 eV on average (10% of the gap), and by up to 0.67. DD-r²SCAN's missed by 0.13, HISS's by 0.18 and r²SCAN's by 0.28. Differences within a host missed by 0.14 eV, which is 90% of their mean size, though those over 0.2 eV had the right sign in 93% of pairs. The only three in oxides (Ga₂O₃ and ZnO) were all about 0.4 eV too shallow (34 to 71% of their depth). HSE06's gaps of GaN and AlN are 8% too narrow, and the other hybrids' 5 to 16% too wide. Oxides' gaps may be further off.", "relaxation_energies": "Missed. 20 were too large by 0.17 eV on average (53% of the measured mean), as an offset and not a factor, and the other hybrids' were larger still. In GaN about 0.07 eV of that comes from how the measured ones are defined. Changes within a host were good to 28%, and those over 0.1 eV had the right sign in 96% of pairs. Ten phonon energies were 37% too low, largely as they leave out the ions beyond the cell.", "light": "Missed. All 16 energies were too low, by 0.45 eV on average (17%; DD-r²SCAN's missed by 12% and HISS's by 11%) and by up to 1.3 in ZnO, though changes over 0.2 eV within a host all had the right sign. Ten widths in GaN were within 11% on average, but their order was unreliable.", "cross_sections": "Missed badly. 30 of 44 got a value. The 16 that release under three times their relaxation energy were off by a median factor of 10, and by up to 10⁵. The other 14 were off by a median factor of about 6,000, and by up to 10¹⁰ or more, nearly all too low, as were all 7 at attractive centres.", "barriers": "Missed. The cross-sections' own had a value for only 11, which missed by 0.02 eV on average, or as much as their size. Of the 16 classical barriers on the curves, 8 were under 0.1 eV, and the rest were 0.12 to 2.3 eV. So a high barrier or a small cross-section here doesn't show that the real capture is slow."}, "known_error": "A random sample, of 69 levels of 25 defects, was repeated in HSE06 in a cell about twice as large, at one k-point. In gaps over 2 eV the levels moved by 0.3% of the gap on average, the relaxation energies by 1.5% of their mean and the barriers by 5% of theirs. In narrower gaps those were 1.3%, 7% and 27%, the last mostly in a few cases. Cross-sections typically moved under twofold, but at worst by over 10⁵ (in Ge). By the later, fuller set of those repeats, about one in nine distances between the minima, and one in seven Huang–Rhys factors, moved by 10% or more. Searching 26 crossings in all coordinates changed their barriers by about 20% of their mean, and lowered 5 by over 0.1 eV. In a small cell, VASP's HSE06 repeated 172 sums of the two relaxation energies to 0.3% of their mean in the wider gaps, and to 0.5% in the narrower. In one more it ended in another electronic state, and was 55% higher. A barrier that rests on an extended curve is rough. Searching 61 defects again, with three times the random moves, found a lower state at 7 of their 183 stable charges (4%).", "definitions": "Q is the mass-weighted distance along the straight line from the higher charge's minimum (x = 0) to the lower's (x = 1). A charge's relaxation energy is its energy at the other's structure above its own minimum. Its phonon energy is from the cell's curvature along Q about that minimum, and its Huang–Rhys factor counts the phonons in its relaxation. A barrier on the curves is the least classical energy at which the two states meet, with the carrier at its band's edge. Tunnelling or a crossing off the line can make a real activation energy far lower, and a repulsive centre's field adds to it. Marcus's is (released − λ)²/4λ, for the mean relaxation energy λ, where the two are within twofold. A capture is inverted if it releases more than the final charge's relaxation energy. Light's energies are vertical ones, between the level and that band's edge. They're given where they lie in the gap and both charges keep the carrier on the defect, and don't show that it glows. A width is at half height, for a Gaussian. It takes one vibration along the line for all those in the cell, and so is narrower than they would give wherever soft and stiff ones both take part. A cross-section is for direct capture by many phonons alone, into one final structure, and is the coefficient over √(3kT/m), with the density-of-states mass. It leaves out capture through excited or hydrogen-like states, other vibrations, Auger capture and light, so a real one can be far larger. The carrier is taken to be in its band, though many oxides trap holes by themselves. A host's atom between the sites, with an empty site beside it, has sometimes just swung aside by about 1 Å, with its bonds whole. A small v is a vacancy.", "notes_with_values_in_HSE06_unless_they_name_another_method": ["In this host HSE06 traps a hole with no defect, about 0.11 eV from its band's edge. So a defect binds one only by as much as its level is deeper than that.", "Some of these results are doubtful; see the notes after them."], "band_gap_eV": {"HSE06": 5.72, "DD-r²SCAN": 6.58, "HISS": 6.58, "r²SCAN": 4.59}, "level_above_valence_band_eV": {"HSE06": 0.65, "DD-r²SCAN": 1.17, "HISS": 1.21, "r²SCAN": 0.01}, "distance_between_the_minima_u½Å": {"HSE06": 3.42, "DD-r²SCAN": 3.56, "HISS": 3.65, "r²SCAN": 2.37}, "longest_move_of_an_atom_Å": {"HSE06": 0.21, "DD-r²SCAN": 0.23, "HISS": 0.25, "r²SCAN": 0.13}, "part_of_each_relaxation_energy_from_ions_beyond_the_cell_eV": 0.28, "states": [{"charge": 1, "net_spin_μB": 1, "structure_in_HSE06": "One Nb lies on a 7-fold site of Hf, with 7 O at 1.93 to 2.27 Å. One Al lies 0.37 Å from a 7-fold site of Hf, with 6 O at 1.84 to 2.08 Å. Those two atoms are 3.77 Å apart.", "relaxation_is_a_rough_one_from_an_extended_curve_in": "HSE06, DD-r²SCAN, HISS and r²SCAN", "relaxation_energy_eV": {"HSE06": 1.06, "DD-r²SCAN": 1.33, "HISS": 1.54, "r²SCAN": 0.7}, "phonon_energy_meV": {"HSE06": 27, "DD-r²SCAN": 28, "HISS": 29, "r²SCAN": 20}, "Huang_Rhys_factor": {"HSE06": 32.0, "DD-r²SCAN": 41.0, "HISS": 47.0, "r²SCAN": 24.0}}, {"charge": 0, "net_spin_μB": 0, "structure_in_HSE06": "One Nb lies on a 7-fold site of Hf, with 7 O at 1.94 to 2.23 Å. One Al lies on a 7-fold site of Hf, with 6 O at 1.85 to 2.19 Å. Those two atoms are 3.78 Å apart.", "relaxation_energy_eV": {"HSE06": 1.41, "DD-r²SCAN": 1.49, "HISS": 1.58, "r²SCAN": 0.91}, "phonon_energy_meV": {"HSE06": 30, "DD-r²SCAN": 30, "HISS": 30, "r²SCAN": 32}, "Huang_Rhys_factor": {"HSE06": 41.0, "DD-r²SCAN": 44.0, "HISS": 47.0, "r²SCAN": 23.0}}], "electron_capture": {"reaction": "Al_Hf–Nb_Hf(+1) + e⁻ → Al_Hf–Nb_Hf(0)", "centre": "attractive", "energy_released_eV": {"HSE06": 5.07, "DD-r²SCAN": 5.41, "HISS": 5.36, "r²SCAN": 4.57}, "barrier_on_the_curves_eV": {"HSE06": "over 2.5", "DD-r²SCAN": "over 2.5", "HISS": "over 2.5", "r²SCAN": "over 2.5"}, "Marcus's_barrier_eV": {"HSE06": "over 2.5", "DD-r²SCAN": "over 2.5", "HISS": 2.31, "r²SCAN": "over 2.5"}, "emitted_light_eV": {"HSE06": 3.66, "DD-r²SCAN": 3.92, "HISS": 3.78, "r²SCAN": 3.66}, "its_width_at_0_K_eV": {"HSE06": 0.55, "DD-r²SCAN": 0.56, "HISS": 0.56, "r²SCAN": 0.54}, "doubts_on_the_cross_section": "In HSE06 the capture releases over three times its relaxation energy, where one vibration gives far too little, and other routes usually take over. The coupling along the line is very weak, as it is where symmetry forbids it, so other vibrations, or a band just past the edge, may carry the capture. An attractive centre often captures much faster through its hydrogen-like states.", "direct_multiphonon_cross_section_at_300_K_cm²": {"HSE06": "under 1e-24", "DD-r²SCAN": "under 1e-24", "HISS": "under 1e-24", "r²SCAN": "under 1e-24"}, "in_HSE06": {"coupling_eV_per_u½Å": 0.0026, "coupling_taken_at": "Al_Hf–Nb_Hf(+1)", "Sommerfeld_factor_at_300_K": 10.0}}, "hole_capture": {"reaction": "Al_Hf–Nb_Hf(0) + h⁺ → Al_Hf–Nb_Hf(+1)", "centre": "neutral", "energy_released_eV": {"HSE06": 0.65, "DD-r²SCAN": 1.17, "HISS": 1.21, "r²SCAN": 0.01}, "barrier_rests_on_an_extended_curve_in": "HSE06, DD-r²SCAN, HISS and r²SCAN", "barrier_on_the_curves_eV": {"HSE06": 0.06, "DD-r²SCAN": 0.01, "HISS": 0.02}, "Marcus's_barrier_eV": {"HSE06": 0.07, "DD-r²SCAN": 0.01, "HISS": 0.02, "r²SCAN": 0.2}, "absorbed_light_that_frees_the_carrier_eV": {"HSE06": 2.06, "DD-r²SCAN": 2.66, "HISS": 2.79, "r²SCAN": 0.92}, "doubts_on_the_cross_section": "A value over 1.4e-14 cm² passes what s-wave scattering allows at 300 K, so it only shows that the capture is very fast.", "direct_multiphonon_cross_section_at_300_K_cm²": {"HSE06": 1.8e-14, "DD-r²SCAN": 9.5e-14, "HISS": 5.3e-14, "r²SCAN": 6.6e-17}, "its_range_among_the_hybrids_in_decades": 0.7, "in_HSE06": {"coupling_eV_per_u½Å": 0.052, "coupling_taken_at": "Al_Hf–Nb_Hf(+1)", "Sommerfeld_factor_at_300_K": 1.0, "coefficient_at_300_K_cm³_per_s": 1.2e-07, "cross_section_cm²": {"150 K": 1.7e-14, "450 K": 2e-14}, "its_activation_energy_near_300_K_eV": 0.01}}, "agreement_between_methods": {"the_level_lies": {"in the gap's lower half": "HSE06, DD-r²SCAN, HISS and r²SCAN"}, "the_lower_barrier_on_the_curves_is": {"the hole's": "HSE06, DD-r²SCAN, HISS and r²SCAN"}, "the_electron's_capture_is": {"inverted": "HSE06, DD-r²SCAN, HISS and r²SCAN"}, "the_hole's_capture_is": {"not inverted": "HSE06, DD-r²SCAN, HISS and r²SCAN"}, "range_of_λ_among_the_hybrids_as_percent_of_its_mean": 23}, "atoms_in_HSE06": {"orbital_that_takes_the_carrier": "By Löwdin's projections at x = 0.5 and one k-point, which can make like atoms differ, it has 65% on O8 (mostly p), 7% on O1 (mostly p) and 6% on O13 (mostly p), and 3% on the half of the atoms that is furthest from the defect.", "bonds_and_near_distances_that_change_most_Å_from_+1_to_0": ["Hf2–O8 2.318 → 2.108", "O3–Al1 1.921 → 2.105", "Hf1–O8 2.278 → 2.119", "O8–Al1 2.073 → 1.929", "Hf2–O14 2.202 → 2.322", "Hf2–O15 2.098 → 2.218"], "columns": "atom | place at x = 0, in Å from the defect's middle | move to x = 1, in Å | moments at x = 0 and 1, in μB | Bader charges likewise", "nearest_atoms": ["Nb1 | -0.91 -0.09 -1.65 | 0.01 0.00 -0.01 | 0.00 0.00 | 2.95 2.94", "Al1 | 0.91 0.09 1.65 | 0.11 0.16 -0.07 | 0.01 0.00 | 2.59 2.59", "O1 | 2.54 -0.77 1.64 | 0.02 -0.01 0.01 | 0.04 0.00 | -1.44 -1.46", "O2 | 1.62 0.93 3.21 | 0.02 0.02 0.02 | 0.02 0.00 | -1.43 -1.45", "O3 | -0.14 -1.23 2.56 | 0.01 0.01 -0.03 | 0.00 0.00 | -1.48 -1.45", "O4 | -2.03 -1.53 -1.00 | 0.00 0.00 -0.01 | 0.00 0.00 | -1.28 -1.29", "O5 | -0.42 1.43 -0.55 | -0.04 -0.02 0.02 | 0.00 0.00 | -1.28 -1.29", "O6 | -2.57 0.92 -1.97 | -0.01 0.00 0.00 | 0.00 0.00 | -1.29 -1.30", "O7 | -0.57 1.32 2.18 | 0.00 0.03 0.02 | 0.01 0.00 | -1.48 -1.48", "O8 | 1.92 1.61 0.66 | -0.01 0.09 -0.02 | 0.81 0.00 | -0.88 -1.47", "O9 | 0.59 -1.18 -2.58 | 0.01 -0.01 -0.03 | 0.00 0.00 | -1.36 -1.36", "O10 | 0.19 -0.97 0.01 | 0.02 -0.01 -0.06 | 0.00 0.00 | -1.42 -1.40", "O11 | -1.62 -0.75 -3.53 | 0.00 0.00 0.00 | 0.00 0.00 | -1.32 -1.32", "O12 | 0.18 1.40 -2.96 | -0.01 -0.03 0.02 | 0.00 0.00 | -1.38 -1.38", "Hf1 | 1.25 2.46 -1.34 | 0.03 -0.06 0.08 | 0.00 0.00 | 2.77 2.77", "O13 | 2.48 0.98 -1.96 | 0.02 0.00 -0.07 | 0.04 0.00 | -1.34 -1.36", "Hf2 | 3.82 2.91 0.91 | -0.16 -0.08 -0.01 | 0.01 0.00 | 2.77 2.78", "O14 | 4.90 3.95 2.53 | -0.02 -0.01 0.01 | 0.00 0.00 | -1.40 -1.41", "O15 | 5.32 4.01 -0.06 | -0.03 -0.02 -0.01 | 0.00 0.00 | -1.40 -1.41"]}, "curves_in_HSE06": {"columns": "x | Q in u½Å | the cell's energy in eV above its own minimum, of Al_Hf–Nb_Hf(+1) | of Al_Hf–Nb_Hf(0). Brackets mark a point that the curve leaves out, as one charge's electrons are changing their state there or before it, and a dash one that wasn't obtained.", "points": ["-1.51 | -5.15 | 2.618 | 6.648", "-1.12 | -3.85 | 1.412 | 4.794", "-0.75 | -2.56 | 0.610 | 3.287", "-0.38 | -1.30 | 0.152 | 2.082", "0.00 | 0.00 | 0.000 | 1.123", "0.25 | 0.86 | 0.062 | 0.645", "0.50 | 1.71 | 0.235 | 0.294", "0.75 | 2.57 | 0.472 | 0.075", "1.00 | 3.42 | (0.641) | 0.000", "1.34 | 4.60 | (0.812) | 0.153", "1.67 | 5.73 | (1.254) | 0.619", "1.99 | 6.83 | – | 1.422", "2.32 | 7.93 | – | 2.626"]}, "host_crystal": {"primitive_cell_Å": ["5.1136 0.0000 -0.0068", "0.0000 5.1816 0.0000", "-0.8647 0.0000 5.2237"], "supercell_matrix": [[-1, 2, -1], [1, 2, 1], [2, -1, -1]], "nearest_image_Å": 12.4, "means_over_directions_in_r²SCAN": {"optical_permittivity": 4.55, "static_permittivity": 17.6, "mean_longitudinal_optical_phonon_meV": 83}, "masses_of_one_band_and_valley_in_HSE06": {"electron": {"density_of_states": 1.6, "harmonic_mean": 1.3}, "hole": {"density_of_states": 3.1, "harmonic_mean": 2.7}}}, "notes_on_the_results": {"notes_with_values_in_HSE06_unless_they_name_another_method": ["The search for starts, in HSE06 or r²SCAN, met a state well under its own lowest Al_Hf–Nb_Hf(+1), at this charge or another, in which the host had rearranged further or another defect had formed. That state wasn't taken as a start.", "This Al_Hf–Nb_Hf(0) lies 0.02 eV above the lowest that was found at that charge. The level between the two charges' lowest states is at 0.63 eV from the valence band's edge."]}, "run_times": ["HSE06 relaxation and search for lower electronic states in our DFT code, 3 runs (144 atoms): 29 to 47 s each on one H100.", "HSE06 in our DFT code: both charges' relaxations, the points of both curves, and the searches for lower electronic states (144 atoms): 257 s on one H100.", "HSE06 relaxation of the perfect supercell, and band edges in the primitive cell, in our DFT code (144 atoms): 19 s on one H200.", "HSE06 electron–phonon couplings with the band edges in our DFT code (144 atoms): 137 s on one H100.", "DD-r²SCAN in our DFT code: both charges' relaxations, the points of both curves, and the searches for lower electronic states (144 atoms): 309 s on one H100.", "DD-r²SCAN relaxation of the perfect supercell, and band edges in the primitive cell, in our DFT code (144 atoms): 17 s on one H200.", "HISS in our DFT code: both charges' relaxations, the points of both curves, and the searches for lower electronic states (144 atoms): 432 s on one H100.", "HISS relaxation of the perfect supercell, and band edges in the primitive cell, in our DFT code (144 atoms): 49 s on one H200.", "r²SCAN in our DFT code: both charges' relaxations, the points of both curves, and the searches for lower electronic states (144 atoms): 1,398 s on 32 vCPUs (AMD EPYC 9755).", "r²SCAN relaxation of the perfect supercell, and band edges in the primitive cell, in our DFT code (144 atoms): 20 s on 32 vCPUs (AMD EPYC)."]}